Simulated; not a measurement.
{"formula": "KMnAcCl6", "space_group": "P-31c", "property": "relaxed structure and formation energy", "method": {"name": "r²SCAN+U+rVV10 (U = 1.7 eV on Mn)", "program": "dft", "known_error": "On oxides and halides with a U in our tests, it missed measured formation enthalpies by 0.03 eV per atom and volumes by 2% on average."}, "notes": ["A learned potential took the relaxation's first steps, and DFT finished it. No distortion of lower symmetry was looked for, except any that an order of spins or orbitals brings, so the crystal may be unstable against one.", "The values with spin–orbit coupling rest on a further run, with no atom moved and the spins started along c. All the others leave it out.", "The hull is built from a list of measured and predicted phases of these elements, in the same method. Most of those were relaxed by a learned potential and then loosely by DFT, which in a few left the potential's cell as it was.", "The energies of the metals with a U, and of O₂, F₂ and Cl₂, each have a shift that is fitted to measured formation enthalpies.", "The formation energy is relative to bcc K, Mn's fitted energy, fcc Ac and Cl₂'s fitted energy.", "Our list of phases has no other structure of this formula, so none was compared.", "Actinium has no stable isotope, so this crystal is radioactive.", "In our tests on five chlorides and bromides, the gap in r²SCAN with a U was up to 1.5 eV too narrow.", "r²SCAN+U+rVV10 can choose the wrong magnetic order, or give one to a crystal that really has none."], "caution": "Some of these results are doubtful; see the notes after them.", "structure": {"cell": {"a": 7.112, "c": 12.676}, "sites": [["K", "2b", 0, 0, 0], ["Mn", "2c", "1/3", "2/3", 0.25], ["Ac", "2d", "2/3", "1/3", 0.25], ["Cl", "12i", 0.0361, 0.3812, 0.1326]], "relaxed_in": "r²SCAN+U+rVV10 (U = 1.7 eV on Mn)", "before_relaxation": {"source": "a calculated one from the Alexandria database", "space_group": "P-31c", "cell": {"a": 7.13, "c": 13.568}, "sites": [["K", "2b", 0, 0, 0], ["Mn", "2c", "1/3", "2/3", 0.25], ["Ac", "2d", "2/3", "1/3", 0.25], ["Cl", "12i", 0.0352, 0.3818, 0.1395]]}}, "values": {"formation_energy_eV_per_atom": -2.242, "energy_above_hull_meV_per_atom": 103, "band_gap_eV": 4.8, "gap_is_direct": false, "least_direct_gap_eV": 4.82, "density_g_per_cm3": 3.19, "volume_Å3_per_atom": 30.84, "magnetic_order": "antiferromagnetic", "kind_of_order_is_decided_in_this_method": false, "net_moment_μB_per_formula_unit": 0.0, "formation_energy_with_spin_orbit_eV_per_atom": -2.241, "band_gap_with_spin_orbit_eV": 4.8, "dimensions_of_bonding": 3, "is_polar": false, "nearest_neighbours_Å": {"Mn–Cl": 2.55, "Ac–Cl": 2.89, "K–Cl": 3.09}, "neighbours": {"K": "6 Cl at 3.09 Å [KCl₆ octahedron, angles 87 to 93°]", "Mn": "6 Cl at 2.55 Å [MnCl₆ octahedron]", "Ac": "6 Cl at 2.89 Å [AcCl₆ octahedron, angles 76 to 96°]", "Cl": "1 Mn at 2.55 Å, 1 Ac at 2.89 Å and 1 K at 3.09 Å"}, "lowest_mixture_of_other_formulas": [{"formula": "KMnCl3", "space_group": "Pnma", "share_of_atoms": 0.556, "formation_energy_eV_per_atom": -1.919, "structure_is_from": "the Materials Project"}, {"formula": "AcCl3", "space_group": "P6_3/m", "share_of_atoms": 0.444, "formation_energy_eV_per_atom": -2.878, "structure_is_from": "the Materials Project"}], "energy_above_that_mixture_meV_per_atom": 103}, "notes_on_the_results": {"notes": ["Through its 6 Cl, Mn shares edges with 3 Ac. Through its 6 Cl, Ac shares edges with 3 Mn. That count leaves out K.", "The magnetic order is undecided, since the lowest states are too close to rank with confidence. The spins lie 7.1 Å or more apart and hardly couple, so they would be paramagnetic at all but the lowest temperatures.", "The gap depends on the order: in r²SCAN+U+rVV10 and on the same k-points, another state, with a net moment of 5.0 μB per formula unit, has a gap that is 0.11 eV narrower.", "Occupations of the d shells' natural orbitals, out of 1 for each spin, with U = 1.7 eV on Mn: Mn, majority 1.00 × 5 and minority 0.09 × 2, 0.02 × 3.", "The band gap is indirect, from A to M. The least direct gap lies at M."]}, "run_times": {"relaxation_and_ground_state": ["The learned potential PET-OMat, first guess at the structure, which DFT may not use (18 atoms): 8 s on 4 vCPUs (Intel Xeon).", "r²SCAN+U+rVV10 single point, 7 runs (spin-polarised): from 36 s (36 atoms, 16 k-points, light settings) to 89 s (18 atoms, 75 k-points) on 16 vCPUs, summing to 6.7 min.", "r²SCAN+U+rVV10 single point, 2 runs (18 atoms, 32 k-points, spin-polarised, light settings): 39 to 44 s each on 4 vCPUs (Intel Xeon).", "r²SCAN+U+rVV10 relaxation (18 atoms, 32 k-points, spin-polarised, 7 steps): 4.8 min on 16 vCPUs (Intel Xeon).", "r²SCAN+U+rVV10 single point with band energies, 3 runs (18 atoms, spin-polarised): from 75 s (12 k-points, bands at 9 k-points) to 1.9 min (75 k-points, bands at 25 k-points) on 16 vCPUs (Intel Xeon), summing to 4.7 min.", "r²SCAN+U+rVV10+SOC single point with band energies (18 atoms, 12 k-points, bands at 9 k-points): 3.5 min on 16 vCPUs (Intel Xeon).", "Together these used 5.3 vCPU-hours."]}}